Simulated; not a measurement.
{"formula": "ZnCr2O4", "space_group": "Fd-3m", "property": "the optical frequencies, with the atoms that move in each", "method": {"name": "lattice dynamics at Γ, starting from the crystal as relaxed in LDA", "program": "our DFT code", "run_in": "LDA", "as_run": ["Our DFT code calculated the vibrations at Γ by perturbation theory in LDA, for the relaxed crystal, in its magnetic order and averaged over that order's domains."], "in_general": "The harmonic frequencies at the zone centre of the primitive cell are calculated in the ground state's own method and magnetic order, for a metal or an insulator. They leave out the longitudinal shift, anharmonicity and the rest of the zone, so they can't show that a crystal is stable. Against 15 or more crystals' measurements, r²SCAN's and HSE06's highest frequency was typically 2 or 3% off, more if soft. Our DFT code gives the force constants, or VASP the forces on displaced atoms, from which our own scripts take them. The scripts impose the crystal's symmetry and the acoustic sum rule, and find the modes."}, "notes": ["Our DFT code calculated the vibrations at Γ by perturbation theory in LDA, for the relaxed crystal, in its magnetic order and averaged over that order's domains."], "structure": {"origin_choice": 2, "cell": {"a": 8.163}, "sites": [["Zn", "8a", 0.125, 0.125, 0.125], ["Cr", "16d", 0.5, 0.5, 0.5], ["O", "32e", 0.2608, 0.2608, 0.2608]], "relaxed_in": "LDA", "starting_structure": "a measured one from the Crystallography Open Database"}, "values": {"lowest_optical_vibration_at_Γ_in_cm⁻¹": 155, "highest_vibration_at_Γ_without_the_longitudinal_shift_in_cm⁻¹": 692}, "notes_on_the_results": {"notes": ["Optical vibrations at Γ in cm⁻¹, each with the element that has the largest share of its kinetic energy: 155 (×3, 42% Zn), 186 (×3, 95% Zn), 205 (×3, 76% Cr), 277 (×2, 92% Cr), 334 (×3, 61% Cr), 365 (88% Cr), 440 (×3, 100% O), 456 (×2, 100% O), 468 (×3, 76% O), 482 (×2, 92% O), 504 (×3, 65% O), 512 (×3, 97% O), 606 (×3, 97% O), 630 (×3, 79% O), 673 (88% O), 692 (100% O). In a polar crystal these are the transverse frequencies.", "Each element's frequency in cm⁻¹, if one of its atoms moved in every primitive cell, all in step, with the other atoms held, as a root mean square over sites and directions: Zn 220, Cr 334 and O 508. The root mean square of all the frequencies at Γ, with the three acoustic ones as zero, is 431 cm⁻¹."]}, "run_times": {"this_calculation": ["Our DFT code, LDA DFPT Γ-point phonons with their ground state (28 atoms, 96 k-points, spin-polarised): 15 min on 16 vCPUs (Intel Xeon)."]}}